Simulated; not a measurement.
{"formula": "CuV3(PO4)6", "space_group": "R3", "property": "altermagnetism and spin splitting", "method": {"name": "r²SCAN", "program": "dft", "known_error": "Its classing of a given order agreed with a second analysis for all 137 antiferromagnets in our tests, so it is as sure as the calculated order and structure."}, "notes": ["The remaining notes are on the crystal's structure and ground state.", "r²SCAN can choose the wrong magnetic order, or give one to a crystal that really has none."], "caution": "The crystal's structure or ground state is in some doubt; see the notes after the results.", "values": {"is_altermagnet": false, "largest_spin_moment_within_a_sphere_μB": 1.13}, "structure": {"cell": {"a": 8.246, "c": 21.459}, "sites": [["Cu", "3a", 0, 0, 0.0019], ["V", "3a", 0, 0, 0.2203], ["V", "3a", 0, 0, 0.4972], ["V", "3a", 0, 0, 0.7148], ["P", "9b", 0.0046, 0.2812, 0.1063], ["P", "9b", 0.0014, 0.7203, 0.6083], ["O", "9b", -0.0107, 0.8127, 0.5477], ["O", "9b", 0.0686, 0.2131, 0.7608], ["O", "9b", -0.0048, 0.8175, 0.2684], ["O", "9b", 0.0812, 0.2224, 0.0527], ["O", "9b", 0.1428, 0.4922, 0.116], ["O", "9b", 0.1924, 0.7333, 0.3296], ["O", "9b", 0.1556, 0.4758, 0.834], ["O", "9b", 0.1952, 0.7503, 0.6149]], "relaxed_in": "r²SCAN", "starting_structure": "a calculated one from the Materials Project"}, "ground_state": {"method": "r²SCAN", "program": "dft", "energy_above_hull_meV_per_atom": 41, "magnetic_order": "antiferromagnetic"}, "notes_on_the_results": {"notes": ["In the calculated order, spins are parallel out to 8.25 Å, and opposed in all of the Cu–Cu pairs at 8.59 Å and in all at 11.91 Å. The real crystal's pattern can be another.", "It isn't an altermagnet, since a translation takes one spin's atoms to the other's, which makes the two spins' bands the same at every k-point. None of the orders that were searched is one.", "The remaining notes are on the crystal's structure and ground state.", "Without a U, the gap in r²SCAN of a compound with moments on an open d shell can be several times too narrow."]}}